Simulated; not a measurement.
{"formula": "K2ZnGeTe4", "space_group": "I-42m", "property": "electric field gradients and quadrupole couplings", "method": {"name": "r²SCAN+rVV10", "program": "dft", "known_error": "In our tests on 74 crystals, 83 quadrupole couplings of various elements lay typically 10% from the measured ones, and within 25% four times in five, though small ones can be far off."}, "notes": ["The gradients are for atoms at rest. Vzz is the tensor's principal value of largest size. A coupling is the size of eQVzz/h, for the isotope's tabulated quadrupole moment Q (Stone, IAEA, INDC(NDS)-0833, 2021).", "Spin–orbit coupling is left out, which can move the gradients at and beside Te. In our tests it moved some heavy elements' by next to nothing, and Bi's in Bi₂Se₃ by over half.", "The remaining notes are on the crystal's structure and ground state.", "Without spin–orbit coupling, a narrow gap in r²SCAN+rVV10 of a compound of Sb, Te, Hg or Tl can be too wide as well as too narrow.", "With spin–orbit coupling a gap in r²SCAN+rVV10 is usually too narrow, so it needn't be nearer the real one than the gap without."], "values": {"sites": {"K": {"Vzz_1e21_V_per_m2": 1.88, "asymmetry": 0.15, "isotope": "39K", "quadrupole_coupling_size_MHz": 2.73, "highest_NQR_line_MHz": 1.37}, "Zn": {"Vzz_1e21_V_per_m2": -0.98, "asymmetry": 0.0, "Vzz_axis": "along c", "isotope": "67Zn", "quadrupole_coupling_size_MHz": 2.89, "highest_NQR_line_MHz": 0.866}, "Ge": {"Vzz_1e21_V_per_m2": -0.7, "asymmetry": 0.0, "isotope": "73Ge", "quadrupole_coupling_size_MHz": 3.33, "highest_NQR_line_MHz": 0.555}, "Te": {"Vzz_1e21_V_per_m2": 51.0, "asymmetry": 0.59}}}, "structure": {"cell": {"a": 8.5, "c": 6.942}, "sites": [["K", "4c", 0, 0.5, 0], ["Zn", "2a", 0, 0, 0], ["Ge", "2b", 0, 0, 0.5], ["Te", "8i", 0.1665, 0.1665, 0.2586]], "relaxed_in": "r²SCAN+rVV10", "starting_structure": "a calculated one, made by putting other elements into a structure from the Materials Project or the Crystallography Open Database and relaxing it with the learned potential PET-OMat"}, "ground_state": {"method": "r²SCAN+rVV10", "program": "dft", "energy_above_hull_meV_per_atom": 0, "magnetic_order": "none"}, "run_times": {"this_property": ["r²SCAN+rVV10 single point with electric field gradients (8 atoms, 144 k-points): 12 s on 4 vCPUs (AMD EPYC)."]}}